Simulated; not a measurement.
{"formula": "Ag2Sn3Br8", "space_group": "C2/m", "property": "Bader charges", "method": {"name": "r²SCAN+rVV10, with Bader's analysis of the density", "program": "our DFT code", "known_error": "In our tests on over 100 crystals, our DFT code's and VASP's mean charges of an element differed by 0.01 e in the median, and by about 0.3 e at most, in perchlorates, where our DFT code's match a calculation with all the electrons."}, "notes": ["Sites are numbered by element in the order of the structure's list, and are given only where an element's atoms differ by 0.05 e or more.", "A Bader charge is not an oxidation state: in a salt it's usually smaller, and in an alloy it also counts how the atoms share the space.", "Our own script averages the atoms' charges, and gives any maximum of the density on a bond between two like atoms of a non-metal or metalloid to those atoms.", "The values leave out spin–orbit coupling.", "The remaining notes are on the crystal's structure and ground state.", "r²SCAN+rVV10 puts Cu's and Ag's filled d levels too high, so such a compound's gap is typically 1 to 2 eV too narrow, and can close."], "values": {"mean_charges_e": {"Ag": 0.48, "Sn": 1.19, "Br": -0.57}, "charges_of_unlike_sites_e": {"Br1": -0.61, "Br2": -0.54, "Br3": -0.56}, "mean_basin_volumes_Å3": {"Ag": 22.3, "Sn": 23.7, "Br": 36.8}}, "structure": {"cell": {"a": 13.514, "b": 8.687, "c": 7.624, "beta": 112.44}, "sites": [["Ag", "4i", 0.3815, 0, 0.9337], ["Sn", "2a", 0, 0, 0], ["Sn", "4h", 0, 0.2507, 0.5], ["Br", "4i", 0.1389, 0, 0.7713], ["Br", "4i", 0.3685, 0, 0.2711], ["Br", "8j", 0.1283, 0.2449, 0.26]], "relaxed_in": "r²SCAN+rVV10", "starting_structure": "a calculated one from the Alexandria database"}, "ground_state": {"method": "r²SCAN+rVV10", "program": "our DFT code", "energy_above_hull_meV_per_atom": 51, "magnetic_order": "none"}, "run_times": {"this_property": ["Our DFT code, r²SCAN+rVV10 single point with Bader charges (13 atoms, 105 k-points): 15 s on 16 vCPUs (Intel Xeon)."]}}